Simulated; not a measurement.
{"formula": "Ti2Cu2Zn", "space_group": "I4/mmm", "property": "electric field gradients and quadrupole couplings", "method": {"name": "r²SCAN", "program": "dft", "known_error": "In our tests on 74 crystals, 83 quadrupole couplings of various elements lay typically 10% from the measured ones, and within 25% four times in five, though small ones can be far off."}, "notes": ["The gradients are for atoms at rest. Vzz is the tensor's principal value of largest size. A coupling is the size of eQVzz/h, for the isotope's tabulated quadrupole moment Q (Stone, IAEA, INDC(NDS)-0833, 2021)."], "caution": "Some of these results are doubtful; see the notes after them.", "values": {"sites": {"Ti": {"Vzz_1e21_V_per_m2": 1.25, "asymmetry": 0.0, "isotope": "49Ti", "quadrupole_coupling_size_MHz": 7.48, "highest_NQR_line_MHz": 1.6}, "Cu": {"Vzz_1e21_V_per_m2": -2.6, "asymmetry": 0.0, "Vzz_axis": "along c (towards a neighbouring Cu)", "isotope": "63Cu", "quadrupole_coupling_size_MHz": 13.8, "highest_NQR_line_MHz": 6.92}, "Zn": {"Vzz_1e21_V_per_m2": -2.36, "asymmetry": 0.0, "isotope": "67Zn", "quadrupole_coupling_size_MHz": 6.96, "highest_NQR_line_MHz": 2.09}}}, "structure": {"cell": {"a": 2.988, "c": 15.776}, "sites": [["Ti", "4e", 0, 0, 0.1924], ["Cu", "4e", 0, 0, 0.41], ["Zn", "2a", 0, 0, 0]], "relaxed_in": "r²SCAN", "starting_structure": "a calculated one from the Alexandria database"}, "ground_state": {"method": "r²SCAN", "program": "dft", "energy_above_hull_meV_per_atom": 49, "magnetic_order": "none"}, "notes_on_the_results": {"notes": ["By Löwdin's projections, Cu's d orbitals hold 9.73 electrons, and dxy + dx²−y² − (dxz + dyz)/2 − dz² is −0.01, with z along the axis of Vzz. These counts move charge from anions to cations, so they compare only between sites with like neighbours, and to about 0.03 electron. A positive imbalance makes Vzz more positive, but uneven p orbitals, which aren't counted, often outweigh it.", "At Ti and Zn, a coarser mesh of k-points may change the gradient by up to a quarter, or by 0.04 × 10²¹ V/m² where it is small."]}, "run_times": {"this_property": ["r²SCAN single point with electric field gradients (5 atoms, 6,561 k-points): 11 s on 16 vCPUs (AMD EPYC).", "r²SCAN single point with electric field gradients (5 atoms, 2,700 k-points): 19 s on 4 vCPUs (AMD EPYC).", "r²SCAN single point (5 atoms, 1,600 k-points): 14 s on 4 vCPUs (AMD EPYC).", "Together these used 5.1 vCPU-minutes."]}}